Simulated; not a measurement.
{"formula": "C4H6F4O2", "space_group": "P2_1/c", "property": "Bader charges", "method": {"name": "r²SCAN+rVV10, with Bader's analysis of the density", "program": "our DFT code", "known_error": "In our tests on over 100 crystals, our DFT code's and VASP's mean charges of an element differed by 0.01 e in the median, and by about 0.3 e at most, in perchlorates, where our DFT code's match a calculation with all the electrons."}, "notes": ["Sites are numbered by element in the order of the structure's list, and are given only where an element's atoms differ by 0.05 e or more.", "A Bader charge is not an oxidation state: in a salt it's usually smaller, and in an alloy it also counts how the atoms share the space.", "Our own script averages the atoms' charges, and gives any maximum of the density on a bond between two like atoms of a non-metal or metalloid to those atoms.", "The remaining notes are on the crystal's structure and ground state.", "In a crystal of molecules, the gap in r²SCAN+rVV10 was typically 35 to 45% narrower than by G₀W₀ in our tests."], "structure": {"cell": {"a": 5.25, "b": 8.465, "c": 12.267, "beta": 99.87}, "sites": [["C", "4e", 0.0509, 0.2421, 0.0412], ["C", "4e", 0.2372, 0.738, 0.9969], ["C", "4e", 0.3295, 0.6305, 0.6925], ["C", "4e", 0.336, 0.7229, 0.1221], ["H", "4e", 0.0025, 0.6345, 0.7492], ["H", "4e", 0.077, 0.1253, 0.1807], ["H", "4e", 0.1172, 0.1367, 0.003], ["H", "4e", 0.1495, 0.1555, 0.5142], ["H", "4e", 0.429, 0.6611, 0.7754], ["H", "4e", 0.4398, 0.5377, 0.6599], ["O", "4e", 0.0748, 0.5767, 0.6918], ["O", "4e", 0.1046, 0.2349, 0.158], ["F", "4e", 0.1977, 0.6035, 0.1599], ["F", "4e", 0.3159, 0.606, 0.9481], ["F", "4e", 0.3668, 0.6376, 0.4596], ["F", "4e", 0.4133, 0.1741, 0.365]], "relaxed_in": "r²SCAN+rVV10", "starting_structure": "a measured one from the Crystallography Open Database"}, "values": {"mean_charges_e": {"C": 0.85, "H": 0.27, "O": -1.18, "F": -0.67}, "charges_of_unlike_sites_e": {"C1": 0.55, "C2": 1.15, "C3": 0.54, "C4": 1.17, "H1": 0.64, "H2": 0.64, "H3": 0.08, "H4": 0.09, "H5": 0.1, "H6": 0.08}, "mean_basin_volumes_Å3": {"C": 5.7, "H": 4.4, "O": 14.9, "F": 13.9}}, "ground_state": {"method": "r²SCAN+rVV10", "program": "our DFT code", "energy_above_hull_meV_per_atom": 243, "magnetic_order": "none"}, "notes_on_the_results": {"notes": ["The remaining notes are on the crystal's structure and ground state.", "Its volume ends 7% smaller than in the measured structure from which it began. The calculation leaves out thermal and zero-point expansion."]}, "run_times": {"this_property": ["Our DFT code, r²SCAN+rVV10 single point with Bader charges (64 atoms, 72 k-points): 24 s on 16 vCPUs (AMD EPYC)."]}}